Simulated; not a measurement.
{"fragment": "cyclo[CH(SiH3)CHCHCHCH]", "formula": "SiC5H8", "face": "C54-TiSi₂(131)", "about": "Part of a network of reactions for the thermal atomic layer deposition of TiSi2 on itself. The slab was cut from the crystal at rev-vdW-DF2's lattice (a = 4.805, b = 8.267, c = 8.541 Å), and is 7.5 Å thick, with its lowest 50% of atoms held and Si and Ti outermost. In rev-vdW-DF2 its surface energy is 10% above that of the lowest face that was tried, (111), at chemical potentials midway between those of the film's equilibria with its two neighbouring solids. In rev-vdW-DF2's tests of this slab with Cl, CO and an adatom, a finer k-mesh than the energies' moved an energy of adsorption by up to 0.01 eV (0.8%), a wider cell (where the site was the same) by 0.008 eV (0.5%), and more held layers by 0.01 eV (0.7%), where the percentages are of those energies' mean size. By rev-vdW-DF2's static energies this ending would take up more Si even at the film's Si-poor limit, so a lone fragment here binds to a face that would probably be partly covered. The film is taken to be this form of the crystal, though it may grow in another, or be amorphous.", "method": "Plane-wave PAW DFT. rev-vdW-DF2 made the structures and vibrations, from starts that learned potentials proposed, and r²SCAN+rVV10, optB88-vdW and RPBE are single points on those structures. optB88-vdW is close kin to rev-vdW-DF2, so their agreement shows little, and RPBE has no dispersion, so it binds large fragments too weakly. A star marks what is adsorbed. Each fragment is alone in its cell on a clean face, where a film that grows is crowded and rough. Energies are electronic, with no zero-point energy unless they say so. The slab is Ti24Si48, with its lowest 36 atoms held, in a cell of 1.11 nm² by 25 Å, with a dipole correction. Its k-mesh is 2×2 shifted for structures and 3×3 shifted for energies, which are extrapolated from a Gaussian smearing of 0.2 eV. Each energy had a search for lower electronic states. rev-vdW-DF2's also tested for a magnet, and the other methods have spin only where it found one. Free molecules and solids were relaxed in rev-vdW-DF2 too, in cells and meshes of their own, and each method has one cutoff for them and the slab. Atoms count as bonded within 1.22 times the sum of their covalent radii plus 0.1 Å, and hollows of different stacking aren't told apart. Wavenumbers are with the slab held still, so by the reduced mass the stretch of a bond to one of its atoms is too low, by up to about half where that atom is much the lighter.", "search": "The learned potential PET-MAD relaxed 112 starts, which were made by bringing the free molecule down onto the face, and as that could put its centre on the slab, 72 more that were docked. It then tried 96 changes to the lowest. Another learned potential relaxed 144 more starts. DFT relaxed 4 of the proposed structures.", "known_errors": ["Against 9 binding energies of H, O and small molecules on Ru, Rh and Ir, derived from measurements, the mean absolute error was 0.33 eV (29% of the mean size) in rev-vdW-DF2, 0.49 (43%) in r²SCAN+rVV10, 0.33 (29%) in optB88-vdW and 0.29 (25%) in RPBE. In rev-vdW-DF2, all of them were too strong. RPBE's error is mostly that of NH₃ and two alkanes, which it binds too weakly or not at all. In rev-vdW-DF2, 7 differences between them of over 0.2 eV (0.61 on average) were 25% off, and 100% had the right sign. So rev-vdW-DF2 missed our pass mark (0.2 eV and 25%, with differences under 50% off and 85% right in sign). Trends between faces are barely tested. No measured case had a halogen, a precursor or a large ligand, or was on Mo or a compound.", "A random 75 early fragments were searched again, about three times as hard and from another seed. In rev-vdW-DF2 that found a state over 0.1 eV lower (3% of a mean formation energy) in 6 of them, by at most 0.8 eV. The larger ones among them had had about 50 to 65 starts on PET-MAD, where later ones have 112."], "first_starts_that_became_something_else_on_PET-MAD": {"cyclo[C(SiH3)CHCHCHCH]* + H*": 6, "cyclo[CH(SiH2)CHCHCHCH]* + H*": 5}, "adsorption_energy_eV": {"reaction": "cyclo[CH(SiH3)CHCHCHCH](g) → cyclo[CH(SiH3)CHCHCHCH]*", "rev-vdW-DF2": -2.38, "r²SCAN+rVV10": -2.48, "optB88-vdW": -2.19, "RPBE": -0.66, "range": "1.82 eV, 94% of their mean size (0.29 eV without RPBE)", "signs": "agree"}, "formation_energy_eV": {"reaction": "SiH4(g) + 5 CH4(g) → cyclo[CH(SiH3)CHCHCHCH]* + 8 H2(g)", "rev-vdW-DF2": 3.62, "r²SCAN+rVV10": 4.29, "optB88-vdW": 3.78, "RPBE": 6.01, "range": "2.39 eV, 54% of their mean size (0.67 eV without RPBE)", "signs": "agree"}, "desorption": {"about": "Whole, by detailed balance with an ideal gas, assuming that every collision sticks with no barrier, on 15 sites a nm². It may react sooner. The adsorbate's atoms vibrate harmonically on a rigid slab, with imaginary modes and those under 50 cm⁻¹ raised to that, which understates the entropy of what is loosely bound.", "°C": [200, 300, 400], "rev-vdW-DF2_zero_point_change_on_adsorbing_eV": -0.05, "free_energy_of_adsorption_at_10_Pa_eV": {"rev-vdW-DF2": [-0.93, -0.62, -0.31], "r²SCAN+rVV10": [-1.03, -0.72, -0.41], "optB88-vdW": [-0.74, -0.43, -0.12]}, "log10_rate_constant_per_s": {"rev-vdW-DF2": [-6.0, -1.6, 1.5], "r²SCAN+rVV10": [-7.1, -2.5, 0.8], "optB88-vdW": [-4.0, 0.1, 2.9], "range": [3.1, 2.6, 2.1]}, "unbound_at_this_structure_or_too_weakly_bound_for_a_rate_in": ["RPBE"]}, "in_rev-vdW-DF2": {"bonded": "Si to 2 Ti; H to 1 Ti (×2); C to 1 Ti (×2); C to 2 Ti; C to 1 Si", "bonds_to_the_slab_Å": {"Si1–Ti(s)": [2.62, 2.73], "H2–Ti(s)": [1.83], "H4–Ti(s)": [1.91], "C7–Ti(s)": [2.64], "C9–Ti(s)": [2.24], "C11–Ti(s)": [2.45, 2.6], "C13–Si(s)": [1.93]}, "own_bonds_Å": {"Si1–H2": 1.69, "Si1–H3": 1.5, "Si1–H4": 1.64, "Si1–C5": 1.94, "C5–C7": 1.51, "C7–C9": 1.39, "C9–C11": 1.44, "C5–C13": 1.56, "C11–C13": 1.53}, "bader_charge_e": -1.56, "bader_charges_e": {"Si1": 1.93, "C5": -0.58, "C7": -0.12, "C9": -0.19, "C11": -0.33, "C13": -0.59}, "work_function_eV": {"clean": 4.38, "with_it": 4.16}, "d_band_centre_of_the_bonded_atoms_when_clean_eV": 1.09, "largest_move_of_a_slab_atom_Å": 0.19, "wavenumbers_cm-1": "108 123 157 193 236 273 280 346 445 465 560 575 619 668 716 760 762 775 801 849 870 905 966 988 1017 1065 1077 1091 1135 1195 1227 1233 1325 1386 1415 1457 2093 2840 2970 2979 3042 3109", "poses_and_their_eV_above_it_on_the_structures_mesh": [["Si to 2 Ti; H to 1 Ti (×2); C to 1 Ti (×2); C to 2 Ti; C to 1 Si", 0.0], ["Si to 2 Ti; H to 1 Ti (×2); C to 1 Ti", 0.33]], "structure_Å": "Si1 0.00 0.00 1.76; H2 0.88 -1.31 1.14; H3 0.93 0.20 2.92; H4 -0.57 1.54 1.79; C5 -1.50 -1.03 2.44; H6 -1.28 -1.14 3.52; C7 -2.91 -0.52 2.33; H8 -3.21 0.48 2.65; C9 -3.80 -1.58 2.16; H10 -4.88 -1.50 2.27; C11 -3.11 -2.76 1.69; H12 -3.50 -3.76 1.92; C13 -1.61 -2.44 1.78; H14 -0.99 -3.22 2.25; Ti(s) 0.77 -0.81 -0.62; Ti(s) -0.22 2.07 -0.01; Ti(s) -3.87 -1.20 -0.04; Ti(s) -2.99 -4.06 -0.54; Si(s) -1.29 -2.18 -0.11"}, "run_times": ["a search for a fragment's poses with the learned potential PET-MAD (86 atoms): 1,099 s on 16 vCPUs (Intel Xeon).", "relaxations with a learned potential, and not DFT (86 atoms): 32 s on one shared H100.", "rev-vdW-DF2 relaxation of a slab, 5 runs (72 to 86 atoms): 31 to 221 s each on 16 vCPUs (AMD EPYC, Intel Xeon).", "rev-vdW-DF2 single point on a slab, with a search for lower electronic states, 3 runs (72 to 86 atoms): 14 to 344 s each on 16 vCPUs (AMD EPYC).", "r²SCAN+rVV10 single point on a slab, with a search for lower electronic states, 2 runs (72 to 86 atoms): 104 to 301 s each on 16 vCPUs (AMD EPYC, Intel Xeon).", "optB88-vdW single point on a slab, with a search for lower electronic states, 2 runs (72 to 86 atoms): 31 to 44 s each on 16 vCPUs (AMD EPYC).", "RPBE single point on a slab, with a search for lower electronic states, 2 runs (72 to 86 atoms): 40 to 71 s each on 16 vCPUs (Intel Xeon).", "rev-vdW-DF2 force constants of an adsorbate by finite differences in the DFT code, 3 runs (86 atoms): 233 to 1,022 s each on 16 vCPUs (AMD EPYC, Intel Xeon)."]}